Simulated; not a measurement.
{"step": "Si(CH3)3* → Si(CH3)2* + CH3*", "face": "η₂-CuAl(001)", "about": "Part of a network of reactions for the thermal atomic layer deposition of CuAl on itself. The slab was cut from the crystal at rev-vdW-DF2's lattice (a = 12.064, b = 4.085, c = 6.914 Å), and is 11.3 Å thick, with its lowest 70% of atoms held and Al and Cu outermost. That cell is monoclinic, with β = 124.9°. In rev-vdW-DF2 it had the lowest surface energy of 43 endings of 6 low-index faces that aren't polar, each in its smallest cell, at chemical potentials midway between those of the film's equilibria with its two neighbouring solids. In rev-vdW-DF2's tests of this slab with Cl, CO and an adatom, a finer k-mesh than the energies' moved an energy of adsorption by up to 0.02 eV (1.6%), a wider cell (where the site was the same) by 0.01 eV (1.1%), and more held layers by 0.05 eV (3.6%), where the percentages are of those energies' mean size. The film is taken to be this form of the crystal, though it may grow in another, or be amorphous.", "method": "Plane-wave PAW DFT in our DFT code. rev-vdW-DF2 made the structures and vibrations, from starts that learned potentials proposed, and r²SCAN+rVV10, optB88-vdW and RPBE are single points on those structures. optB88-vdW is close kin to rev-vdW-DF2, so their agreement shows little, and RPBE has no dispersion, so it binds large fragments too weakly. A star marks what is adsorbed. Each fragment is alone in its cell on a clean face, where a film that grows is crowded and rough. Energies are electronic, with no zero-point energy unless they say so. The slab is Al60Cu55, with its lowest 80 atoms held, in a cell of 1.23 nm² by 30 Å, with a dipole correction. Its k-mesh is 2×2 shifted for structures and 3×3 shifted for energies, which are extrapolated from a Gaussian smearing of 0.2 eV. Each energy had a search for lower electronic states. rev-vdW-DF2's also tested for a magnet, and the other methods have spin only where it found one. Wavenumbers are with the slab held still, so by the reduced mass the stretch of a bond to one of its atoms is too low, by up to about half where that atom is much the lighter. Reactants and products are each at their lowest found, and apart, from runs that aren't among those timed here. Atoms count as bonded within 1.22 times the sum of their covalent radii plus 0.1 Å, and hollows of different stacking aren't told apart.", "search": "The learned potential PET-MAD began 18 scans and 40 guesses with the bonds half made, and refined the lowest, which it also tried at 24 other places. Another learned potential climbed from 32 copies of the lowest tops. DFT tried 3 of the lowest paths, and a lower one may exist. Moves between sites and conformers are taken to be faster than the step. One calculator jumped between all these structures, which is the likely cause of any warning on its trajectory's energy.", "known_errors": ["Against 15 barriers of small molecules on Ru, Rh, Ir and NiAl, derived from measurements (three are those of functionals that match molecular beams, one of them RPBE), the mean absolute error was 0.41 eV (46% of the mean size) in rev-vdW-DF2, 0.50 (55%) in r²SCAN+rVV10, 0.35 (39%) in optB88-vdW and 0.16 (18%) in RPBE. On average rev-vdW-DF2 put the 7 from the gas 0.56 eV (77%) too low, the 5 splittings on the surface 0.29 eV (31%) too low and the 3 recombinations 0.28 eV (22%) too high. In rev-vdW-DF2, 29 differences between them of over 0.2 eV (0.87 on average) were 58% off, and 86% had the right sign. So rev-vdW-DF2 missed our pass mark (0.2 eV and 25%, with differences under 50% off and 85% right in sign). RPBE met it. Trends between faces are barely tested. No measured case had a halogen, a precursor or a large ligand, or was on Mo or a silicide.", "A random 162 steps were searched again on PET-MAD alone, about three times as hard and from another seed. In rev-vdW-DF2 its top was over 0.1 eV lower (about 14% of a typical barrier) in 24, and that much higher in 11. Only 10 of the lower ones were converged saddles that lead to the products, and those were at most 0.5 eV lower.", "As a test of the program alone, VASP made r²SCAN+rVV10 single points on the same structures for 1099 steps of smaller fragments without spin. Its barriers differed from our DFT code's by a mean 0.004 eV (0.6% of their mean size), and by at most 0.03."], "outcome": "The top is a saddle that was converged on DFT's forces, with a negative curvature along its mode. DFT relaxations from its two sides gave the structures before and after it. Those could stop at 0.05 eV/Å, so either may be a shelf and no true minimum.", "top_above_the_reactants_eV": {"rev-vdW-DF2": 0.86, "r²SCAN+rVV10": 0.81, "optB88-vdW": 0.93, "RPBE": 1.0, "range": "0.19 eV, 21% of their mean size (0.12 eV without RPBE)"}, "reaction_energy_eV": {"rev-vdW-DF2": -0.08, "r²SCAN+rVV10": 0.06, "optB88-vdW": -0.14, "RPBE": -0.07, "range": "0.20 eV, of values near zero (0.20 eV without RPBE)", "signs": "differ"}, "rates": {"about": "By transition-state theory, at kT/h over the highest in free energy of the top and the two sides, with no tunnelling, diffusion or count of equivalent paths. Where two fragments meet, a constant is per site, and is to be multiplied by both coverages. The adsorbate's atoms vibrate harmonically on a rigid slab, with imaginary modes and those under 50 cm⁻¹ raised to that, which understates the entropy of what is loosely bound.", "°C": [200, 300, 400], "forward": {"rev-vdW-DF2_zero_point_change_to_the_top_eV": -0.05, "rev-vdW-DF2_prefactor_over_the_top_at_300_°C_per_s": "3.0e+12", "log10_rate_constant_per_s": {"rev-vdW-DF2": [3.7, 5.3, 6.4], "r²SCAN+rVV10": [4.3, 5.8, 6.8], "optB88-vdW": [3.0, 4.7, 5.9], "RPBE": [2.3, 4.1, 5.4], "range": [2.0, 1.7, 1.4], "range_without_RPBE": [1.3, 1.1, 0.9]}}, "backward": {"rev-vdW-DF2_zero_point_change_to_the_top_eV": -0.01, "rev-vdW-DF2_prefactor_over_the_top_at_300_°C_per_s": "2.8e+12", "log10_rate_constant_per_s": {"rev-vdW-DF2": [2.5, 4.2, 5.5], "r²SCAN+rVV10": [4.6, 6.0, 6.9], "optB88-vdW": [1.2, 3.2, 4.6], "RPBE": [1.2, 3.1, 4.5], "range": [3.4, 2.9, 2.4], "range_without_RPBE": [3.4, 2.8, 2.3]}}}, "in_rev-vdW-DF2": {"apart": {"Si(CH3)3*": "Si to 1 Al", "CH3*": "C to 1 Al", "Si(CH3)2*": "Si to 2 Al"}, "along_the_path": {"before": {"eV_against_the_top_on_the_structures_mesh": -0.66, "parting_Si5–C6_Å": 1.89, "bonded": "Si to 1 Cu"}, "top": {"eV_against_the_top_on_the_structures_mesh": 0.0, "parting_Si5–C6_Å": 2.83, "bonded": "Si to 1 Al and 1 Cu; C to 1 Al"}, "after": {"eV_against_the_top_on_the_structures_mesh": -0.59, "parting_Si5–C6_Å": 4.14, "bonded": "Si to 1 Al and 1 Cu; C to 1 Al"}}, "at_the_top": {"bonds_to_the_slab_Å": {"Si5–Cu(s)": [2.21], "Si5–Al(s)": [2.9], "C6–Al(s)": [2.04]}, "own_bonds_Å": {"C1–Si5": 1.89, "Si5–C10": 1.89}, "bader_charge_e": -0.47, "bader_charges_e": {"C1": -0.72, "Si5": 1.59, "C6": -0.69, "C10": -0.72}, "work_function_eV": {"clean": 4.09, "with_it": 3.65}, "d_band_centre_of_the_bonded_atoms_when_clean_eV": -3.45, "largest_move_of_a_slab_atom_Å": 0.38, "wavenumbers_cm-1": "78i 42 74 84 105 131 149 164 185 186 202 298 419 569 631 638 640 689 712 734 833 1155 1217 1227 1377 1381 1388 1392 1400 1406 2904 2923 2924 2966 2990 2993 3012 3013 3015", "structure_Å": "C1 0.00 0.00 3.32; H2 0.66 -0.04 4.20; H3 0.16 0.96 2.79; H4 -1.05 -0.02 3.67; Si5 0.26 -1.49 2.19; C6 3.00 -0.78 2.27; H7 4.10 -0.81 2.19; H8 2.72 0.24 2.56; H9 2.76 -1.47 3.10; C10 0.37 -2.99 3.33; H11 -0.65 -3.24 3.65; H12 0.79 -3.87 2.82; H13 0.96 -2.78 4.23; Cu(s) -0.05 -1.55 0.00; Al(s) 2.50 -1.29 0.36"}}, "run_times": ["a search for a fragment's poses with the learned potential PET-MAD (128 atoms): 750 s on 16 vCPUs (AMD EPYC).", "a search for a step's saddles with the learned potential PET-MAD (128 atoms): 2,433 s on 16 vCPUs (AMD EPYC).", "rev-vdW-DF2 search for a saddle and its ends in our DFT code, with the learned potential PET-MAD choosing the steps (128 atoms): 5,281 s on 16 vCPUs (Intel Xeon).", "rev-vdW-DF2 relaxation of a slab in our DFT code (115 atoms): 109 s on 16 vCPUs (Intel Xeon).", "rev-vdW-DF2 single point on a slab in our DFT code, with a search for lower electronic states, 3 runs (115 to 128 atoms): 36 to 521 s each on 16 vCPUs (AMD EPYC).", "r²SCAN+rVV10 single point on a slab in our DFT code, with a search for lower electronic states, 2 runs (115 to 128 atoms): 228 to 537 s each on 16 vCPUs (AMD EPYC, Intel Xeon).", "optB88-vdW single point on a slab in our DFT code, with a search for lower electronic states, 2 runs (115 to 128 atoms): 100 to 135 s each on 16 vCPUs (Intel Xeon).", "RPBE single point on a slab in our DFT code, with a search for lower electronic states, 2 runs (115 to 128 atoms): 85 to 149 s each on 16 vCPUs (AMD EPYC, Intel Xeon).", "searches for saddles and their ends with a learned potential, and not DFT (128 atoms): 25 s on one shared H100.", "rev-vdW-DF2 force constants of an adsorbate by finite differences in our DFT code, 3 runs (128 atoms): 1,178 to 2,347 s each on 16 vCPUs (Intel Xeon)."]}